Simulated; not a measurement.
{"film": "amorphous In–Ga oxide (In:Ga = 2:1)", "defect": "an oxygen vacancy", "method": "Plane-wave PAW DFT in VASP 6.6.1, with the potentials In_d, Ga_d_GW, Zn, O and H, at 450 eV, in a periodic amorphous cell of about 72 metal atoms, made self-consistent at the one k-point (¼, ¼, ¼). Each run begins with a rough one in PBEsol, which in a charged cell gives a BRMIX warning, as it starts from neutral atoms. Every run is a single point at a structure that r²SCAN relaxed in our DFT code, in a cell that a learned potential had quenched. A defect's structure is a minimum from a search about one site. It needn't be the lowest there, nor its charge the stable one. The cell has one defect for about 100 O, and a uniform background cancels any charge. Its O are matched to the perfect film's by the least movement, which also names any vacant site, and a distance from the defect is from the nearest of that site and its H. r²SCAN and LAK are meta-GGAs, and HSE06 is a screened hybrid. A quadrupole coupling, as NMR sees it, is C_Q = eQV_zz/h, where V_zz is the largest principal value in size of the electric field gradient at the nucleus, with the atoms at rest and no spin. η is that tensor's asymmetry, from 0 to 1, and near 1 the sign of C_Q means little. Q is 2.85783 for ²H, −25.58 for ¹⁷O, 772 for ¹¹⁵In, 107 for ⁷¹Ga and 122 for ⁶⁷Zn, in mb (Pyykkö, Mol. Phys. 116, 1328, 2018), the last good to 8%. The cores are frozen, so their polarisation is left out. The atoms described are any H, any hydroxyl's O, the nearest metal to any H on metal and, where electrons are trapped, the nearby metal or pair of metals whose spheres gain most s electrons in r²SCAN. Beside an H, those must also match the metals that hold the electrons in our DFT code. If that leaves no O or no metal, the most changed one is added, which is that within 4 Å whose 1s level the defect moves most, up or down. In, Ga and Zn count as bonded to O within 2.65, 2.35 and 2.5 Å, and to H within 2.45, 2.2 and 2.25, and H to O within 1.3.", "film's_making": "The film is modelled by 8 cubic, periodic and stoichiometric cells of 180 atoms, with no surface and no hydrogen of their own. A learned potential cooled each from a melt, at 10 K/ps from 1,900 to 700 K, at no pressure. r²SCAN relaxed the cells to zero pressure, though a cube keeps a shear stress of about 1 GPa, and aged them: it put a vacancy (neutral, and +2) or a proton at each O, or a hydride beside each metal atom, relaxed, undid that and relaxed again, and kept any form that was over 0.04 eV lower with no O–O or metal–metal bond. A wider search can still find lower ones. A sputtered or ALD film isn't made so, and its structure may differ.", "known_errors": "Against PySCF's r²SCAN with all electrons in 11 small molecules, the gradients at In, Ga and Zn were on average 10 to 12% too small with the usual potentials, and 2 to 4% with semicore ones, which free the next s and p shells. With either they were about 4% too small at O, and 3% too large at H. In four cells of amorphous InGaZnO₄, semicore potentials raised In's by 10%, Ga's by 9% and Zn's by 4%. No value here is corrected for that. In five defects' cells with the usual potentials, a cutoff of 600 eV or four k-points moved an element's in r²SCAN by under 1% on average. No larger cell was tried, and no second code has repeated a film.", "lab_check": "Against seven measured couplings of Zn, Ga and O in crystalline oxides and hydroxides, r²SCAN's median miss was 20%, which misses our bar of 15%, LAK's 20% and HSE06's 18%. r²SCAN's were 20 to 26% too small at three Ga, 43% at the one Zn, and up to 17% too large at three O. With semicore potentials, which we tried afterwards, its median miss was 18%. We found none at In or H, or in a film.", "series": "Quadrupole couplings: oxygen vacancies in amorphous In–Ga oxide (In:Ga = 2:1)", "cell": {"name": "cell 4, site 168", "atoms_with_no_defect": "In48 Ga24 O108", "side_Å": 13.19, "film's_density_g/cm³": 6.44}, "charge": "+2", "metals_about_the_vacant_site_in_the_perfect_film": "InGa2", "atoms_within_4_Å_of_the_defect_or_described_below,_by_their_numbers_in_this_cell,_xyz_in_Å": "the vacant site: 0.00 0.00 0.00; Ga 69: 0.55 0.29 2.02; In 34: 1.17 -1.12 -1.50; O 145: -0.22 -1.49 1.72; O 87: -1.25 0.81 1.99; Ga 71: -2.03 -0.82 1.35; O 115: -0.62 -0.48 -2.47; O 170: 1.81 1.43 1.30; Ga 55: -2.08 0.51 -1.79; O 91: -2.83 -0.07 -0.20; O 72: 0.09 -2.87 -0.89; O 146: 2.95 -0.32 -0.87; O 116: 0.00 3.21 0.00; O 176: 2.64 -2.05 1.02; O 150: -1.85 2.25 -2.02; In 42: 0.14 2.99 -2.03; O 126: -2.63 -2.50 0.71; O 168: 1.81 -0.23 3.26; In 21: 1.11 -3.44 1.01; O 147: 2.00 0.04 -3.22; O 125: 2.26 2.62 -1.65; In 20: 2.17 3.30 0.35", "about_this_form": ["The film doesn't go back once this defect is undone, so its changes include a lasting rearrangement."], "nuclei": [{"nucleus": "¹⁷O of atom 87", "is": "the most changed O within 4 Å", "neighbours_(and_how_many_O_each_metal_has)": "Ga at 1.87 Å (4 O), Ga at 1.92 Å (5 O), In at 2.10 Å (6 O)", "from_the_defect_Å": 2.48, "in_the_perfect_film": "Ga at 1.83 Å (5 O), In at 2.03 Å (5 O), In at 2.14 Å (5 O)", "moved_from_there_Å": 0.9, "in_the_perfect_film_in_r²SCAN": {"C_Q_MHz": 5.51, "η": 0.66}, "C_Q_MHz": {"r²SCAN": 5.26, "LAK": 4.92, "HSE06": 5.45}, "η": {"r²SCAN": 0.3, "LAK": 0.34, "HSE06": 0.26}}, {"nucleus": "¹¹⁵In of atom 34", "is": "the most changed metal within 4 Å", "neighbours": "O at 2.06, 2.13, 2.14, 2.20 and 2.24 Å; nearest metal Ga at 3.05 Å", "from_the_defect_Å": 2.21, "in_the_perfect_film": "O at 2.10, 2.15, 2.17, 2.21, 2.22 and 2.26 Å; nearest metal Ga at 3.03 Å", "moved_from_there_Å": 0.18, "in_the_perfect_film_in_r²SCAN": {"C_Q_MHz": -160, "η": 0.73}, "C_Q_MHz": {"r²SCAN": -294, "LAK": -290, "HSE06": -313}, "η": {"r²SCAN": 0.92, "LAK": 0.91, "HSE06": 0.91}}], "other_atoms_within_4_Å": {"columns": "the atom (and its neighbours), its distance from the defect in Å, C_Q in MHz in the perfect film in r²SCAN, the same here in r²SCAN, LAK and HSE06, and η here in r²SCAN", "rows": ["Ga 69 (4 O, was 5 O) 2.12 29.7 36.5 36.6 37.7 0.42", "O 145 (In2Ga2) 2.29 2.67 -2.95 -2.92 -3.01 0.44", "Ga 71 (5 O) 2.57 12.8 26.7 26.9 27.5 0.54", "O 115 (In3Ga) 2.59 -2.75 3.50 3.34 3.61 0.29", "O 170 (In2Ga) 2.65 5.04 -4.82 -4.57 5.01 0.95", "Ga 55 (4 O) 2.79 23.9 20.6 20.5 21.3 0.95", "O 91 (InGa2, was In2Ga2) 2.84 -2.62 5.01 4.72 5.17 0.46", "O 72 (In3Ga) 3.01 2.72 -3.19 -3.05 -3.29 0.57", "O 146 (InGa2) 3.09 5.87 6.09 5.79 6.25 0.25", "O 116 (In2Ga) 3.21 5.27 -5.02 -4.75 -5.20 0.93", "O 176 (In2Ga, was In2Ga2) 3.49 1.09 5.37 5.01 5.61 0.20", "O 150 (In2Ga) 3.54 5.03 -5.08 -4.75 5.28 0.98", "In 42 (5 O) 3.62 -324 -307 -306 -323 0.90", "O 126 (InGa3) 3.69 5.10 4.04 3.85 4.13 0.51", "O 168 (In3Ga) 3.73 -2.58 2.19 2.04 2.29 0.81", "In 21 (6 O) 3.76 -104 -195 -195 -206 0.16", "O 147 (In2Ga2) 3.79 1.46 1.78 1.69 1.80 0.59", "O 125 (In2Ga2) 3.83 1.71 -1.43 1.37 -1.56 0.90", "In 20 (6 O) 3.96 -164 -178 -177 -184 0.18"]}, "run_times": ["r²SCAN ground state, with core levels and field gradients, in VASP, 2 runs (179 to 180 atoms): 619 to 1,107 s each on 16 vCPUs (AMD EPYC, Intel Xeon).", "LAK ground state, with core levels and field gradients, in VASP (179 atoms): 1,007 s on 16 vCPUs (AMD EPYC).", "HSE06 ground state, with core levels and field gradients, in VASP (179 atoms): 3,621 s on 16 vCPUs (Intel Xeon)."]}